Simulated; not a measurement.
{"material": "amorphous Sb₂₂Si₁₁Te₅₈.₃S₈.₇", "family": "chalcogenide glasses", "design": {"Ge": 0, "As": 0, "Sb": 22, "Si": 11, "Ga": 0, "chalcogens": {"Te": 87, "S": 13}}, "nominal_atomic_percent": {"Sb": 22, "Si": 11, "Te": 58.29, "S": 8.71}, "method": "One small cell of this glass, which a learned potential quenched from the melt. r²SCAN-D3 in the DFT code relaxed the atoms without spin, in a cell whose volume the potential had set, and HSE06 was run on the result. A gap lies between a cell's highest filled and lowest empty levels at Γ. The gap without tail states leaves about four orbitals per hundred atoms out of each band. The formation energy is from the elements' crystals, with no correction. The quench is many orders of magnitude faster than any real melt's, and the glass has no hydrogen or pores, so a deposited film may be denser or lighter. This composition may crystallise or unmix when it is really melted. In tests r²SCAN-D3 lowered the potential's resting cells by 20 to 75 meV/atom, so the potential's structures are approximate. No glass with Sb and without Ge was compared with measurements. In such selenides this potential has given Sb four Se at 2.72 Å, where measured Ge–Ga–Sb–Se glasses have three at 2.58 Å, so this network may be its artefact.", "check_against_measurements": "None of these values has been checked against measurements.", "atoms_in_the_cell": {"S": 7, "Sb": 18, "Si": 9, "Te": 47}, "shows_crystalline_order": false, "formation_energy_ev_per_atom": -0.071, "r2scan_gap_ev": 0.824, "r2scan_gap_without_tail_states_ev": 1.21, "hse06_gap_ev": 1.201, "hse06_gap_without_tail_states_ev": 1.556, "relaxation": {"converged": true, "steps": 26, "energy_change_ev": -2.446, "largest_force_left_ev_per_angstrom": 0.04}, "structure_from_the_learned_potential": {"cubic_cell_side_angstrom": 14.109, "positions_angstrom": {"S": [[11.543, 7.315, 2.046], [11.395, 0.693, 12.903], [8.124, 13.896, 12.235], [10.95, 12.236, 10.823], [12.295, 9.381, 13.424], [9.15, 7.435, 13.673], [9.057, 10.862, 13.474]], "Sb": [[2.257, 9.212, 13.787], [7.196, 6.683, 4.424], [14.058, 3.807, 10.476], [2.101, 13.695, 6.784], [2.415, 3.228, 4.564], [11.373, 0.892, 2.95], [10.448, 14.008, 6.792], [5.961, 2.199, 13.546], [4.663, 0.885, 9.799], [7.406, 6.884, 8.556], [8.775, 13.953, 1.943], [14.099, 12.0, 3.311], [5.386, 10.097, 2.788], [0.661, 7.045, 5.852], [12.889, 3.316, 6.466], [6.017, 9.565, 12.162], [11.61, 9.339, 5.666], [4.969, 14.051, 3.419]], "Si": [[10.211, 9.126, 12.927], [12.3, 2.584, 13.338], [9.436, 7.469, 1.667], [8.982, 12.01, 11.655], [9.556, 1.377, 12.015], [11.175, 10.458, 9.615], [2.85, 11.897, 10.527], [12.308, 9.226, 1.458], [9.964, 1.992, 9.719]], "Te": [[1.514, 6.176, 10.684], [0.456, 4.917, 2.471], [6.13, 6.924, 11.232], [12.553, 5.347, 4.441], [4.714, 8.185, 0.732], [11.216, 11.143, 2.643], [1.993, 1.45, 9.13], [13.667, 9.949, 9.373], [10.222, 8.314, 10.546], [5.348, 5.004, 7.917], [9.851, 10.701, 7.453], [11.645, 3.31, 1.538], [9.384, 6.55, 6.137], [2.819, 12.018, 4.301], [0.66, 2.529, 12.891], [12.249, 1.164, 8.913], [11.61, 4.593, 11.851], [7.19, 1.885, 2.956], [7.317, 11.09, 10.007], [8.547, 3.336, 13.264], [4.192, 1.438, 6.08], [1.27, 6.594, 13.384], [13.495, 11.461, 6.003], [1.54, 4.699, 7.177], [10.273, 2.322, 5.18], [0.393, 12.317, 10.682], [4.362, 8.197, 5.58], [0.519, 9.299, 2.499], [5.788, 12.331, 1.123], [8.33, 9.351, 2.983], [12.513, 7.529, 7.744], [5.056, 3.377, 11.149], [3.346, 9.426, 10.96], [8.238, 0.829, 8.273], [6.19, 12.312, 5.497], [4.022, 12.066, 8.252], [4.503, 4.089, 0.979], [6.034, 4.168, 5.39], [2.613, 6.453, 3.528], [3.99, 13.48, 12.099], [2.282, 8.856, 7.364], [3.01, 1.943, 1.88], [8.735, 12.574, 4.498], [9.886, 4.473, 9.417], [0.164, 1.432, 4.85], [8.409, 5.278, 2.321], [6.216, 9.227, 7.456]]}}, "structure_relaxed_by_dft": {"cubic_cell_side_angstrom": 14.109, "positions_angstrom": {"S": [[11.182, 7.739, 2.311], [11.543, 0.767, 12.942], [8.283, 13.741, 12.459], [10.964, 12.075, 10.888], [12.244, 8.83, 13.284], [9.055, 7.186, 13.625], [9.007, 10.553, 13.375]], "Sb": [[2.372, 9.115, 13.55], [7.225, 6.693, 4.72], [0.1, 3.704, 10.368], [2.15, 13.749, 6.946], [2.609, 3.213, 4.59], [11.384, 0.999, 2.832], [10.508, 13.967, 6.793], [5.95, 2.156, 13.955], [4.633, 1.437, 10.165], [7.32, 6.676, 9.013], [8.862, 13.724, 2.103], [13.932, 12.103, 2.918], [5.366, 9.872, 2.744], [0.564, 7.149, 5.466], [13.021, 3.447, 6.531], [6.084, 9.557, 12.205], [11.126, 9.008, 5.703], [4.924, 13.877, 3.384]], "Si": [[10.171, 8.815, 12.811], [12.31, 2.731, 13.291], [9.149, 7.444, 1.622], [8.973, 11.865, 11.646], [9.622, 1.26, 12.066], [11.279, 10.38, 9.599], [2.991, 12.091, 10.58], [12.17, 9.344, 1.257], [10.094, 1.715, 9.768]], "Te": [[1.488, 6.18, 10.319], [0.345, 4.921, 2.329], [5.972, 6.807, 11.487], [12.554, 5.367, 4.374], [4.698, 8.009, 0.558], [11.563, 11.759, 1.293], [2.129, 2.012, 9.024], [13.781, 10.247, 9.284], [10.274, 8.194, 10.405], [5.411, 4.79, 8.234], [9.793, 10.671, 7.546], [11.501, 3.489, 1.444], [9.637, 6.528, 6.186], [2.724, 11.695, 4.741], [0.688, 2.807, 12.989], [12.353, 0.955, 8.957], [11.623, 4.774, 11.806], [7.124, 1.523, 3.117], [7.235, 11.119, 10.048], [8.428, 3.254, 13.059], [4.254, 1.324, 6.064], [1.42, 6.503, 13.128], [12.831, 11.966, 5.437], [1.493, 5.014, 7.107], [10.408, 2.278, 5.156], [0.567, 12.522, 10.86], [4.113, 7.876, 6.236], [0.313, 9.335, 2.397], [5.301, 12.056, 1.04], [8.186, 9.429, 2.793], [12.713, 7.735, 7.661], [4.323, 3.496, 12.051], [3.538, 9.571, 10.851], [8.246, 0.801, 8.349], [6.36, 11.984, 5.143], [4.248, 12.492, 8.414], [4.867, 4.122, 1.6], [6.477, 4.115, 5.774], [2.55, 6.378, 3.218], [3.926, 13.718, 12.235], [2.177, 9.751, 6.684], [3.058, 2.036, 1.901], [9.124, 12.334, 4.594], [10.089, 4.256, 9.522], [0.285, 1.58, 4.932], [8.166, 5.285, 2.401], [6.408, 8.878, 7.353]]}}, "run_times": ["a learned potential's quench at 0.5 K/ps in LAMMPS, 4 melts to a run, 4 runs (400 to 401 atoms): 6,726 to 6,782 s each on 4 vCPUs (AMD EPYC).", "a learned potential's quench of 6 small cells in LAMMPS (81 atoms): 266 s on 4 vCPUs (AMD EPYC).", "r²SCAN-D3 relaxation, 6 runs (81 to 82 atoms): 93 to 525 s each on 16 vCPUs (AMD EPYC, Intel Xeon).", "r²SCAN-D3 single point, 6 runs (81 to 82 atoms): 10 to 23 s each on 16 vCPUs (AMD EPYC, Intel Xeon).", "HSE06 single point, 6 runs (81 to 82 atoms): 46 to 59 s each on 16 vCPUs (AMD EPYC, Intel Xeon)."]}